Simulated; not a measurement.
{"formula": "NaZnMoO4(OH)", "space_group": "Pnma", "property": "electric field gradients and quadrupole couplings", "method": {"name": "r²SCAN", "program": "dft", "known_error": "In our tests on 74 crystals, 83 quadrupole couplings of various elements lay typically 10% from the measured ones, and within 25% four times in five, though small ones can be far off."}, "notes": ["The gradients are for atoms at rest. Vzz is the tensor's principal value of largest size. A coupling is the size of eQVzz/h, for the isotope's tabulated quadrupole moment Q (Stone, IAEA, INDC(NDS)-0833, 2021). A site's number counts its element's sites in the structure's order.", "Our tests had no ²H. Where water or a CH₃, NH₃ or NH₄ group turns, a measured coupling is an average, and can be far smaller.", "The remaining notes are on the crystal's structure and ground state.", "In a wide-gap oxide of Ti, V, Nb, Ta, Mo or W, the gap in r²SCAN is typically 0 to 15% below the measured edge of absorption, by our tests."], "caution": "Some of these results are doubtful; see the notes after them.", "values": {"sites": {"Na": {"Vzz_1e21_V_per_m2": 1.05, "asymmetry": 0.99, "isotope": "23Na", "quadrupole_coupling_size_MHz": 2.64, "highest_NQR_line_MHz": 1.52}, "Zn": {"Vzz_1e21_V_per_m2": -11.1, "asymmetry": 0.15, "isotope": "67Zn", "quadrupole_coupling_size_MHz": 32.7, "highest_NQR_line_MHz": 9.75}, "Mo": {"Vzz_1e21_V_per_m2": 2.38, "asymmetry": 0.77, "isotope": "95Mo", "quadrupole_coupling_size_MHz": 1.27, "highest_NQR_line_MHz": 0.348}, "O1": {"Vzz_1e21_V_per_m2": 9.36, "asymmetry": 0.69, "isotope": "17O", "quadrupole_coupling_size_MHz": 5.8, "highest_NQR_line_MHz": 1.61}, "O2": {"Vzz_1e21_V_per_m2": 2.85, "asymmetry": 0.72, "isotope": "17O", "quadrupole_coupling_size_MHz": 1.76, "highest_NQR_line_MHz": 0.489}, "O3": {"Vzz_1e21_V_per_m2": 1.71, "asymmetry": 0.81, "isotope": "17O", "quadrupole_coupling_size_MHz": 1.06, "highest_NQR_line_MHz": 0.289}, "O4": {"Vzz_1e21_V_per_m2": 2.06, "asymmetry": 0.89, "isotope": "17O", "quadrupole_coupling_size_MHz": 1.27, "highest_NQR_line_MHz": 0.343}, "H": {"Vzz_1e21_V_per_m2": 3.66, "asymmetry": 0.04, "isotope": "2H", "quadrupole_coupling_size_MHz": 0.253, "highest_NQR_line_MHz": 0.192}}}, "structure": {"cell": {"a": 7.83, "b": 6.124, "c": 9.218}, "sites": [["Na", "4c", 0.1374, 0.25, 0.3123], ["Zn", "4a", 0, 0, 0], ["Mo", "4c", 0.124, 0.25, 0.6709], ["O", "4c", 0.1324, 0.25, 0.0653], ["O", "4c", 0.3151, 0.25, 0.5629], ["O", "4c", 0.4536, 0.25, 0.9517], ["O", "8d", 0.1141, 0.0133, 0.7806], ["H", "4c", 0.2465, 0.25, 0.0229]], "relaxed_in": "r²SCAN", "starting_structure": "a measured one from the Crystallography Open Database"}, "ground_state": {"method": "r²SCAN", "program": "dft", "energy_above_hull_meV_per_atom": 0, "magnetic_order": "none"}, "notes_on_the_results": {"notes": ["Where the asymmetry is near 1, Vzz's sign and axis say little."]}, "run_times": {"this_property": ["r²SCAN single point with electric field gradients (36 atoms, 90 k-points): 20 s on 16 vCPUs (AMD EPYC)."]}}